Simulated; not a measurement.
{"formula": "LaIr2Sb2", "space_group": "P4/nmm", "property": "a calculation that gave no result", "of": {"calculation": "magnetocrystalline anisotropy", "settings": {"functional": "r2SCAN", "self-consistent": false}}, "method": {"name": "magnetocrystalline anisotropy, for the crystal as relaxed in r²SCAN", "program": "dft"}, "notes": ["The remaining notes are on the crystal's structure and ground state.", "The magnetic orders were compared without spin–orbit coupling, which is strong on Ir, and can change which is lowest.", "r²SCAN can give a metal moments that are too large, or that the real one lacks, and can choose the wrong order."], "caution": "The crystal's structure or ground state is in some doubt; see the notes after the results.", "structure": {"origin_choice": 2, "cell": {"a": 4.577, "c": 10.459}, "sites": [["La", "2c", 0.25, 0.25, 0.2467], ["Ir", "2a", 0.75, 0.25, 0], ["Ir", "2c", 0.25, 0.25, 0.6207], ["Sb", "2b", 0.75, 0.25, 0.5], ["Sb", "2c", 0.25, 0.25, 0.8684]], "relaxed_in": "r²SCAN", "starting_structure": "a calculated one, made by putting other elements into a structure from the Materials Project or the Crystallography Open Database and relaxing it with the learned potential PET-OMat"}, "ground_state": {"method": "r²SCAN", "program": "dft", "energy_above_hull_meV_per_atom": 21, "magnetic_order": "ferromagnetic", "kind_of_order_is_decided_in_this_method": false}, "notes_on_the_results": {"notes": ["The anisotropy is not settled, since the spins' response to spin–orbit coupling could not be solved.", "The remaining notes are on the crystal's structure and ground state.", "The magnetic order is undecided, since the lowest states are too close to rank with confidence."]}, "run_times": {"this_calculation": ["r²SCAN single point with force-theorem magnetic anisotropy, stopped by an error (10 atoms, 216 k-points, spin-polarised): 34 s on 16 vCPUs (AMD EPYC)."]}}